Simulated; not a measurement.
{"formula": "V4Cr2Si3C3", "space_group": "C2/c", "property": "magnetic ground state among collinear orders", "method": {"name": "r²SCAN", "program": "dft", "known_error": "On metals of V to Ni other than oxides and halides in our tests, it told rightly whether a magnet has a net moment or is an antiferromagnet in 82 of 96, made strong magnets' net moments 14% too large on average, and gave moments to 13 of 22 that have no magnetic order. Its competing phases and elements may have used any of our builds. Put on one zero, their energies agreed within 0.13 meV per atom in nine of ten, but about one magnetic run in fifty ended in another state."}, "notes": ["The moments are spins alone, and a site's is that within a sphere whose radius is about 0.4 of its atom's shortest bond.", "A label such as V2 counts that element's sites, in the structure's order.", "r²SCAN puts the magnetic metals Cr, Fe and Co too low in energy beside many of their compounds, so one that has been made can seem unstable, most of all where that element is among its competing phases.", "Plain r²SCAN's moments in the antiferromagnetic metals that we tested were about right where the measured ones are large, but 1 to 2 μB too high where those are about 2 μB or less. Plain r²SCAN also gives moments, small or large, to many metals that have no magnetic order."], "caution": "Some of these results are doubtful; see the notes after them.", "values": {"magnetic_order": "antiferromagnetic", "kind_of_order_is_decided_in_this_method": true, "net_moment_μB_per_formula_unit": 0.0, "site_moments_μB": {"V2": [0.03, -0.03], "Cr": [1.14, -1.14]}, "list_of_orders": [{"order": "the ground state's order (spins opposed in all of the Cr–Cr pairs at 2.69 Å, none at 3.79 Å and all at 4.00 Å)", "energy_meV_per_magnetic_atom": -6.8}, {"order": "spins opposed in all of the Cr–Cr pairs at 2.69 Å, none at 3.79 Å and half at 4.00 Å", "energy_meV_per_magnetic_atom": -5.2}, {"order": "parallel spins", "energy_meV_per_magnetic_atom": 0}, {"order": "spins opposed in all of the Cr–Cr pairs at 2.69 Å, none at 3.79 Å and none at 4.00 Å", "energy_meV_per_magnetic_atom": 1.1}]}, "structure": {"cell": {"a": 8.793, "b": 5.076, "c": 12.154, "beta": 103.96}, "sites": [["V", "8f", 0.1152, 0.0826, 0.0955], ["V", "8f", 0.2177, 0.0839, 0.4043], ["Cr", "8f", 0.054, 0.4162, 0.9106], ["Si", "4e", 0, 0.8952, 0.25], ["Si", "8f", 0.1559, 0.4275, 0.25], ["C", "4c", 0.25, 0.25, 0], ["C", "8f", 0.0841, 0.2475, 0.5]], "relaxed_in": "r²SCAN", "starting_structure": "a calculated one from the Open Quantum Materials Database"}, "ground_state": {"method": "r²SCAN", "program": "dft", "energy_above_hull_meV_per_atom": 80}, "notes_on_the_results": {"notes": ["By their coarse meshes of k-points, the list's energies can be several meV off.", "Spins are opposed in all of the Cr–Cr pairs at 2.71 Å and in none at 3.79 Å. The spins form (001) layers 2.1 to 3.8 Å apart, two up and two down.", "This is the lowest state found from 18 collinear starts. The list's distances and energies, per Cr, are from rougher runs with fewer k-points, on the structure relaxed from parallel spins. With the two compared states relaxed and with the full k-points, this state lies 8.8 meV per Cr below parallel spins. The list leaves out further states, from +8.8 up."]}}